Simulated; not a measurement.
{"formula": "C5H8FNO2", "space_group": "P2_12_12_1", "property": "electric field gradients and quadrupole couplings", "method": {"name": "r²SCAN+rVV10", "program": "dft", "known_error": "In our tests on 74 crystals, 83 quadrupole couplings of various elements lay typically 10% from the measured ones, and within 25% four times in five, though small ones can be far off."}, "notes": ["The gradients are for atoms at rest. Vzz is the tensor's principal value of largest size. A coupling is the size of eQVzz/h, for the isotope's tabulated quadrupole moment Q (Stone, IAEA, INDC(NDS)-0833, 2021). A site's number counts its element's sites in the structure's order.", "Our tests had no ²H, and no ¹⁴N in a molecule. Where water or a CH₃, NH₃ or NH₄ group turns, a measured coupling is an average, and can be far smaller.", "The remaining notes are on the crystal's structure and ground state.", "In a crystal of molecules, the gap in r²SCAN+rVV10 was typically 35 to 45% narrower than by G₀W₀ in our tests."], "caution": "Some of these results are doubtful; see the notes after them.", "structure": {"cell": {"a": 7.422, "b": 8.387, "c": 8.634}, "sites": [["C", "4a", 0.0075, 0.2254, 0.0854], ["C", "4a", 0.0992, 0.754, 0.2664], ["C", "4a", 0.1012, 0.1578, 0.6885], ["C", "4a", 0.1551, 0.3065, 0.6017], ["C", "4a", 0.2056, 0.6134, 0.2024], ["H", "4a", -0.009, 0.1848, 0.7674], ["H", "4a", 0.0032, 0.7964, 0.1799], ["H", "4a", 0.0419, 0.3816, 0.568], ["H", "4a", 0.0676, 0.0587, 0.6124], ["H", "4a", 0.1232, 0.5308, 0.1355], ["H", "4a", 0.1809, 0.989, 0.24], ["H", "4a", 0.226, 0.1019, 0.9008], ["H", "4a", 0.2273, 0.4504, 0.7964], ["O", "4a", -0.009, 0.8326, 0.5141], ["O", "4a", 0.0919, 0.0942, 0.0783], ["N", "4a", 0.2365, 0.8851, 0.2848], ["F", "4a", 0.2414, 0.2594, 0.4612]], "relaxed_in": "r²SCAN+rVV10", "starting_structure": "a measured one from the Crystallography Open Database"}, "values": {"sites": {"C1": {"Vzz_1e21_V_per_m2": 3.62, "asymmetry": 0.18}, "C2": {"Vzz_1e21_V_per_m2": 3.79, "asymmetry": 0.24}, "C3": {"Vzz_1e21_V_per_m2": 4.05, "asymmetry": 0.33}, "C4": {"Vzz_1e21_V_per_m2": 5.88, "asymmetry": 0.22}, "C5": {"Vzz_1e21_V_per_m2": 1.16, "asymmetry": 0.9}, "H1": {"Vzz_1e21_V_per_m2": 2.69, "asymmetry": 0.08, "isotope": "2H", "quadrupole_coupling_size_MHz": 0.186, "highest_NQR_line_MHz": 0.143}, "H2": {"Vzz_1e21_V_per_m2": 2.63, "asymmetry": 0.05, "isotope": "2H", "quadrupole_coupling_size_MHz": 0.182, "highest_NQR_line_MHz": 0.138}, "H3": {"Vzz_1e21_V_per_m2": 2.61, "asymmetry": 0.1, "isotope": "2H", "quadrupole_coupling_size_MHz": 0.18, "highest_NQR_line_MHz": 0.14}, "H4": {"Vzz_1e21_V_per_m2": 2.56, "asymmetry": 0.07, "isotope": "2H", "quadrupole_coupling_size_MHz": 0.177, "highest_NQR_line_MHz": 0.135}, "H5": {"Vzz_1e21_V_per_m2": 2.66, "asymmetry": 0.01, "isotope": "2H", "quadrupole_coupling_size_MHz": 0.184, "highest_NQR_line_MHz": 0.139}, "H6": {"Vzz_1e21_V_per_m2": 2.51, "asymmetry": 0.06, "isotope": "2H", "quadrupole_coupling_size_MHz": 0.173, "highest_NQR_line_MHz": 0.133}, "H7": {"Vzz_1e21_V_per_m2": 2.3, "asymmetry": 0.03, "isotope": "2H", "quadrupole_coupling_size_MHz": 0.159, "highest_NQR_line_MHz": 0.12}, "H8": {"Vzz_1e21_V_per_m2": 2.71, "asymmetry": 0.04, "isotope": "2H", "quadrupole_coupling_size_MHz": 0.187, "highest_NQR_line_MHz": 0.142}, "O1": {"Vzz_1e21_V_per_m2": -13.6, "asymmetry": 0.32, "isotope": "17O", "quadrupole_coupling_size_MHz": 8.39, "highest_NQR_line_MHz": 2.47}, "O2": {"Vzz_1e21_V_per_m2": -11.2, "asymmetry": 0.76, "isotope": "17O", "quadrupole_coupling_size_MHz": 6.96, "highest_NQR_line_MHz": 1.92}, "N": {"Vzz_1e21_V_per_m2": 2.9, "asymmetry": 0.91, "Vzz_axis": "at 90° to the line to its nearest atom, an H", "isotope": "14N", "quadrupole_coupling_size_MHz": 1.44, "highest_NQR_line_MHz": 1.4}, "F": {"Vzz_1e21_V_per_m2": 27.2, "asymmetry": 0.02}}}, "ground_state": {"method": "r²SCAN+rVV10", "program": "dft", "energy_above_hull_meV_per_atom": 201, "magnetic_order": "none"}, "notes_on_the_results": {"notes": ["By Löwdin's projections, N's p orbital along the axis of Vzz holds 1.21 electrons, and the two across it 1.37 each on average. These counts move charge from anions to cations, so they compare only between sites with like neighbours, and to about 0.03 electron. In our tests an imbalance of under 0.2 electron followed the gradient poorly.", "Where the asymmetry is near 1, Vzz's sign and axis say little."]}, "run_times": {"this_property": ["r²SCAN+rVV10 single point with electric field gradients (68 atoms, 72 k-points): 21 s on 16 vCPUs (AMD EPYC).", "r²SCAN+rVV10 single point (68 atoms, 72 k-points): 31 s on 16 vCPUs (AMD EPYC).", "Together these used 14 vCPU-minutes."]}}